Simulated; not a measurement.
{"formula": "Ce4CNH2", "space_group": "P2/m", "property": "electric field gradients and quadrupole couplings", "method": {"name": "r²SCAN", "program": "dft", "known_error": "In our tests on 74 crystals, none a known magnet or with a U, 83 quadrupole couplings lay typically 10% from the measured ones, but small ones can be far off, and in four salts with nearly degenerate d orbitals Fe's Mössbauer splittings were mostly 1.6 to 3 times too large."}, "notes": ["The gradients are for atoms at rest. Vzz is the tensor's principal value of largest size. A coupling is the size of eQVzz/h, for the isotope's tabulated quadrupole moment Q (Stone, IAEA, INDC(NDS)-0833, 2021). A site's number counts its element's sites in the structure's order.", "Spin–orbit coupling is left out, which can move the gradients at and beside Ce. In our tests it moved some heavy elements' by next to nothing, and Bi's in Bi₂Se₃ by over half.", "The gradients are those of the magnetic state, whose order, uneven filling of the orbitals or slight distortion can give a site a gradient or an asymmetry that the structure's symmetry forbids. Where it makes a site's atoms differ, the largest is given. An NQR line leaves out the hyperfine field of that order, which would split it.", "Our tests had no ²H, and no ¹⁴N in a molecule. Where water or a CH₃, NH₃ or NH₄ group turns, a measured coupling is an average, and can be far smaller.", "The remaining notes are on the crystal's structure and ground state.", "r²SCAN leaves the 4f electron of trivalent Ce at the Fermi level, which can make an insulator a metal. A partly filled 4f shell has several states in r²SCAN, and a calculation can end in one that is up to 0.1 eV per atom above the lowest.", "r²SCAN can give a metal moments that are too large, or that the real one lacks, and can choose the wrong order."], "caution": "Some of these results are doubtful; see the notes after them.", "structure": {"cell": {"a": 6.23, "b": 3.605, "c": 6.465, "beta": 108.74}, "sites": [["Ce", "2m", 0.2591, 0, 0.769], ["Ce", "2n", 0.2469, 0.5, 0.2333], ["C", "1a", 0, 0, 0], ["N", "1e", 0.5, 0.5, 0], ["H", "1f", 0, 0.5, 0.5], ["H", "1g", 0.5, 0, 0.5]], "relaxed_in": "r²SCAN", "starting_structure": "a calculated one from the Alexandria database"}, "values": {"sites": {"Ce1": {"Vzz_1e21_V_per_m2": null}, "Ce2": {"Vzz_1e21_V_per_m2": null}, "C": {"Vzz_1e21_V_per_m2": -0.12, "asymmetry": 0.93}, "N": {"Vzz_1e21_V_per_m2": -0.19, "asymmetry": 0.23, "Vzz_axis": "towards a neighbouring Ce", "isotope": "14N", "quadrupole_coupling_size_MHz": 0.095, "highest_NQR_line_MHz": 0.076}, "H1": {"Vzz_1e21_V_per_m2": 0.03}, "H2": {"Vzz_1e21_V_per_m2": 0.03}}}, "ground_state": {"method": "r²SCAN", "program": "dft", "energy_above_hull_meV_per_atom": 13, "magnetic_order": "antiferromagnetic"}, "notes_on_the_results": {"notes": ["In 10²¹ V/m², Vzz comes out as −2.52 (asymmetry 0.66) at Ce1 and +1.81 (asymmetry 0.16) at Ce2. That isn't given as a value, since the f shell may be partly filled, and this calculation can't be relied on for which of its orbitals are filled.", "By Löwdin's projections, N's p orbital along the axis of Vzz holds 1.35 electrons, and the two across it 1.34 each on average. These counts move charge from anions to cations, so they compare only between sites with like neighbours, and to about 0.03 electron. In our tests an imbalance of under 0.2 electron followed the gradient poorly.", "At C, H1 and H2, a coarser mesh of k-points may change the gradient by up to a quarter, or by 0.04 × 10²¹ V/m² where it is small.", "At H1 the asymmetry comes out as 0.33, and 2H's coupling and highest NQR line as 0.0021 and 0.0017 MHz. Only Vzz is given as a value, and it shows only that the gradient is near zero, since in a metal so small a one may be mostly the k-mesh's noise.", "At H2 the asymmetry comes out as 0.17, and 2H's coupling and highest NQR line as 0.0021 and 0.0017 MHz. Only Vzz is given as a value, and it shows only that the gradient is near zero, since in a metal so small a one may be mostly the k-mesh's noise.", "Where the asymmetry is near 1, Vzz's sign and axis say little."]}, "run_times": {"this_property": ["r²SCAN single point with electric field gradients, 2 runs (16 atoms, spin-polarised): 61 s (324 k-points) and 6.3 min (704 k-points) on 16 vCPUs.", "r²SCAN single point (16 atoms, 384 k-points, spin-polarised): 99 s on 16 vCPUs (AMD EPYC).", "Together these used 2.4 vCPU-hours."]}}